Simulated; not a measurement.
{"formula": "Sr5Ca2", "space_group": "C2/m", "property": "electric field gradients and quadrupole couplings", "method": {"name": "r²SCAN", "program": "dft", "known_error": "In our tests on 74 crystals, none a known magnet or with a U, 83 quadrupole couplings lay typically 10% from the measured ones, but small ones can be far off, and in four salts with nearly degenerate d orbitals Fe's Mössbauer splittings were mostly 1.6 to 3 times too large."}, "notes": ["The gradients are for atoms at rest. Vzz is the tensor's principal value of largest size. A coupling is the size of eQVzz/h, for the isotope's tabulated quadrupole moment Q (Stone, IAEA, INDC(NDS)-0833, 2021). A site's number counts its element's sites in the structure's order.", "The gradients are those of the magnetic state, whose order, uneven filling of the orbitals or slight distortion can give a site a gradient or an asymmetry that the structure's symmetry forbids. Where it makes a site's atoms differ, the largest is given. An NQR line leaves out the hyperfine field of that order, which would split it."], "caution": "Some of these results are doubtful; see the notes after them.", "values": {"sites": {"Sr1": {"Vzz_1e21_V_per_m2": 1.11, "asymmetry": 0.39, "isotope": "87Sr", "quadrupole_coupling_size_MHz": 8.21, "highest_NQR_line_MHz": 1.35}, "Sr2": {"Vzz_1e21_V_per_m2": -0.35, "asymmetry": 0.82, "isotope": "87Sr", "quadrupole_coupling_size_MHz": 2.57, "highest_NQR_line_MHz": 0.404}, "Sr3": {"Vzz_1e21_V_per_m2": -0.37, "asymmetry": 0.75, "isotope": "87Sr", "quadrupole_coupling_size_MHz": 2.73, "highest_NQR_line_MHz": 0.433}, "Ca": {"Vzz_1e21_V_per_m2": -0.2, "asymmetry": 0.71, "isotope": "43Ca", "quadrupole_coupling_size_MHz": 0.202, "highest_NQR_line_MHz": 0.041}}}, "structure": {"cell": {"a": 13.336, "b": 5.924, "c": 9.414, "beta": 97.91}, "sites": [["Sr", "2a", 0, 0, 0], ["Sr", "4i", 0.1404, 0, 0.4293], ["Sr", "4i", 0.286, 0, 0.8572], ["Ca", "4i", 0.4285, 0, 0.29]], "relaxed_in": "r²SCAN", "starting_structure": "a calculated one from the Alexandria database"}, "ground_state": {"method": "r²SCAN", "program": "dft", "energy_above_hull_meV_per_atom": 25, "magnetic_order": "ferromagnetic", "kind_of_order_is_decided_in_this_method": false}, "notes_on_the_results": {"notes": ["At Sr1, Sr2 and Sr3, a coarser mesh of k-points may change the gradient by up to a quarter, or by 0.04 × 10²¹ V/m² where it is small.", "Where the asymmetry is near 1, Vzz's sign and axis say little.", "The remaining notes are on the crystal's structure and ground state.", "The magnetic order is undecided, since the lowest states are too close to rank with confidence. DFT often gives a metal weak moments that the real one lacks, so this one's may not be real."]}, "run_times": {"this_property": ["r²SCAN single point with electric field gradients, 2 runs (7 atoms, spin-polarised): 1.9 min (576 k-points) and 3.8 min (1,296 k-points) on 16 vCPUs (AMD EPYC)."]}}